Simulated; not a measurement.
{"series": "A molecule breaks one of a surface atom's bonds (the etchant: H₂O; the proton's relay: a group of the surface; the surface: amorphous SiO₂ with 4.1 OH per nm²; the site: 2; the atom's end groups at first: (OH)₂; the kind of bond: one to the solid; the earlier steps' gas: H₂O)", "what_changes": "the number of earlier steps on that atom", "about": "These values are gathered from the members' own records, and the series may have further members that aren't given here. A pair of members is compared in the methods that have both. The methods disagree on it if two put it in opposite orders, each by more than any stated margin, and it's otherwise too close to tell if one is within that margin. Signs are counted likewise. A percentage is null where the mean size is within the margin. Agreement between methods doesn't show that they're right.", "quantities": [{"quantity": "the barrier from the lowest earlier minimum on the surface to the saddle, in eV", "methods_and_checks": ["Plane-wave PAW DFT on slabs in the DFT code, with no zero-point terms. A learned potential proposed the structures, r²SCAN+rVV10 converged them, and any other method is a single point on those. Where 17 saddles from the same search were set against experiments, mostly for small molecules on silicon and metals, r²SCAN+rVV10's energy from the gas was off by 0.38 eV on average (70% of their mean size), and too low in 16. Against seven measured activation energies of eliminations from silanes, halodisilanes and germanes in the gas, r²SCAN+rVV10 with zero-point terms was off by 0.18 eV on average (8%), and missed our mark on the changes between like reactions (0.28 eV off, or about 100% of their mean size). On those molecules ωB97M-V (7%) and CCSD(T) (5%) met our marks. The highest step of one atom's removal didn't predict the measured activation energies of eight whole etches of Si and SiO₂, and missed our mark. Three of those, all by halogens or their atoms, had a stage for which no path to a stable product was found, and the other five were off by 0.8 eV on average (about 80%). RPBE has no dispersion term, so can put a state that dispersion binds, as it does a large adsorbed molecule, far too high. The methods' agreement is therefore also counted without it. A value “on a cluster” is a hybrid's on the slab, corrected to the named method on a cluster that is cut from it, and so isn't independent of that hybrid's."], "members": [{"member": "0, (*O)₂Si(OH)₂, bond to *O (a back bond)", "note": "Its own record lists a doubt.", "r²SCAN+rVV10": 2.25, "CCSD(T) on a cluster": 2.37, "HSE06-D3(BJ)": 2.36, "rev-vdW-DF2": 2.07, "RPBE": 2.42, "ωB97M-V": 2.26}, {"member": "1, (*O)Si(OH)₃, bond to *O (a back bond)", "note": "Its own record lists a doubt.", "r²SCAN+rVV10": 1.38, "CCSD(T) on a cluster": 1.55, "HSE06-D3(BJ)": 1.45, "rev-vdW-DF2": 1.31, "RPBE": 1.42, "ωB97M-V": 1.47}], "agreement": {"margin": 0.03, "all methods but CCSD(T) on a cluster and RPBE": {"on_each_member's_sign": {"agree": 2, "disagree": 0}, "on_each_pair's_order": {"agree": 1, "disagree": 0}}, "all methods": {"on_each_member's_sign": {"agree": 2, "disagree": 0}, "on_each_pair's_order": {"agree": 1, "disagree": 0}}, "HSE06-D3(BJ) against r²SCAN+rVV10": {"on_each_member's_sign": {"agree": 2, "disagree": 0}, "on_each_pair's_order": {"agree": 1, "disagree": 0}, "mean_difference": 0.09, "mean_absolute_difference_as_percent_of_the_mean_size": 5.0, "mean_absolute_difference_in_changes_between_members_as_percent_of_their_mean_size": 4.6}, "rev-vdW-DF2 against r²SCAN+rVV10": {"on_each_member's_sign": {"agree": 2, "disagree": 0}, "on_each_pair's_order": {"agree": 1, "disagree": 0}, "mean_difference": -0.125, "mean_absolute_difference_as_percent_of_the_mean_size": 6.9, "mean_absolute_difference_in_changes_between_members_as_percent_of_their_mean_size": 12.6}, "ωB97M-V against r²SCAN+rVV10": {"on_each_member's_sign": {"agree": 2, "disagree": 0}, "on_each_pair's_order": {"agree": 1, "disagree": 0}, "mean_difference": 0.05, "mean_absolute_difference_as_percent_of_the_mean_size": 2.8, "mean_absolute_difference_in_changes_between_members_as_percent_of_their_mean_size": 9.2}, "CCSD(T) on a cluster against r²SCAN+rVV10": {"on_each_member's_sign": {"agree": 2, "disagree": 0}, "on_each_pair's_order": {"agree": 1, "disagree": 0}, "mean_difference": 0.145, "mean_absolute_difference_as_percent_of_the_mean_size": 8.0, "mean_absolute_difference_in_changes_between_members_as_percent_of_their_mean_size": 5.7}, "RPBE against r²SCAN+rVV10": {"on_each_member's_sign": {"agree": 2, "disagree": 0}, "on_each_pair's_order": {"agree": 1, "disagree": 0}, "mean_difference": 0.105, "mean_absolute_difference_as_percent_of_the_mean_size": 5.8, "mean_absolute_difference_in_changes_between_members_as_percent_of_their_mean_size": 14.9}}}, {"quantity": "the largest rise on the whole way from the reactants to the products, any desorption included, in eV", "methods_and_checks": ["Plane-wave PAW DFT on slabs in the DFT code, with no zero-point terms. A learned potential proposed the structures, r²SCAN+rVV10 converged them, and any other method is a single point on those. Where 17 saddles from the same search were set against experiments, mostly for small molecules on silicon and metals, r²SCAN+rVV10's energy from the gas was off by 0.38 eV on average (70% of their mean size), and too low in 16. Against seven measured activation energies of eliminations from silanes, halodisilanes and germanes in the gas, r²SCAN+rVV10 with zero-point terms was off by 0.18 eV on average (8%), and missed our mark on the changes between like reactions (0.28 eV off, or about 100% of their mean size). On those molecules ωB97M-V (7%) and CCSD(T) (5%) met our marks. The highest step of one atom's removal didn't predict the measured activation energies of eight whole etches of Si and SiO₂, and missed our mark. Three of those, all by halogens or their atoms, had a stage for which no path to a stable product was found, and the other five were off by 0.8 eV on average (about 80%). RPBE has no dispersion term, so can put a state that dispersion binds, as it does a large adsorbed molecule, far too high. The methods' agreement is therefore also counted without it. A value “on a cluster” is a hybrid's on the slab, corrected to the named method on a cluster that is cut from it, and so isn't independent of that hybrid's."], "members": [{"member": "0, (*O)₂Si(OH)₂, bond to *O (a back bond)", "note": "Its own record lists a doubt.", "r²SCAN+rVV10": 2.25, "CCSD(T) on a cluster": 2.37, "HSE06-D3(BJ)": 2.36, "rev-vdW-DF2": 2.07, "RPBE": 2.42, "ωB97M-V": 2.26}, {"member": "1, (*O)Si(OH)₃, bond to *O (a back bond)", "note": "Its own record lists a doubt.", "r²SCAN+rVV10": 1.63, "CCSD(T) on a cluster": 1.55, "HSE06-D3(BJ)": 1.59, "rev-vdW-DF2": 1.45, "RPBE": 1.42, "ωB97M-V": 1.49}], "agreement": {"margin": 0.03, "all methods but CCSD(T) on a cluster and RPBE": {"on_each_member's_sign": {"agree": 2, "disagree": 0}, "on_each_pair's_order": {"agree": 1, "disagree": 0}}, "all methods": {"on_each_member's_sign": {"agree": 2, "disagree": 0}, "on_each_pair's_order": {"agree": 1, "disagree": 0}}, "HSE06-D3(BJ) against r²SCAN+rVV10": {"on_each_member's_sign": {"agree": 2, "disagree": 0}, "on_each_pair's_order": {"agree": 1, "disagree": 0}, "mean_difference": 0.035, "mean_absolute_difference_as_percent_of_the_mean_size": 3.9, "mean_absolute_difference_in_changes_between_members_as_percent_of_their_mean_size": 24.2}, "rev-vdW-DF2 against r²SCAN+rVV10": {"on_each_member's_sign": {"agree": 2, "disagree": 0}, "on_each_pair's_order": {"agree": 1, "disagree": 0}, "mean_difference": -0.18, "mean_absolute_difference_as_percent_of_the_mean_size": 9.3, "mean_absolute_difference_in_changes_between_members_as_percent_of_their_mean_size": 0.0}, "ωB97M-V against r²SCAN+rVV10": {"on_each_member's_sign": {"agree": 2, "disagree": 0}, "on_each_pair's_order": {"agree": 1, "disagree": 0}, "mean_difference": -0.065, "mean_absolute_difference_as_percent_of_the_mean_size": 3.9, "mean_absolute_difference_in_changes_between_members_as_percent_of_their_mean_size": 24.2}, "CCSD(T) on a cluster against r²SCAN+rVV10": {"on_each_member's_sign": {"agree": 2, "disagree": 0}, "on_each_pair's_order": {"agree": 1, "disagree": 0}, "mean_difference": 0.02, "mean_absolute_difference_as_percent_of_the_mean_size": 5.2, "mean_absolute_difference_in_changes_between_members_as_percent_of_their_mean_size": 32.3}, "RPBE against r²SCAN+rVV10": {"on_each_member's_sign": {"agree": 2, "disagree": 0}, "on_each_pair's_order": {"agree": 1, "disagree": 0}, "mean_difference": -0.02, "mean_absolute_difference_as_percent_of_the_mean_size": 9.8, "mean_absolute_difference_in_changes_between_members_as_percent_of_their_mean_size": 61.3}}}, {"quantity": "the saddle's energy from the gas, in eV", "methods_and_checks": ["Plane-wave PAW DFT on slabs in the DFT code, with no zero-point terms. A learned potential proposed the structures, r²SCAN+rVV10 converged them, and any other method is a single point on those. Where 17 saddles from the same search were set against experiments, mostly for small molecules on silicon and metals, r²SCAN+rVV10's energy from the gas was off by 0.38 eV on average (70% of their mean size), and too low in 16. Against seven measured activation energies of eliminations from silanes, halodisilanes and germanes in the gas, r²SCAN+rVV10 with zero-point terms was off by 0.18 eV on average (8%), and missed our mark on the changes between like reactions (0.28 eV off, or about 100% of their mean size). On those molecules ωB97M-V (7%) and CCSD(T) (5%) met our marks. The highest step of one atom's removal didn't predict the measured activation energies of eight whole etches of Si and SiO₂, and missed our mark. Three of those, all by halogens or their atoms, had a stage for which no path to a stable product was found, and the other five were off by 0.8 eV on average (about 80%). RPBE has no dispersion term, so can put a state that dispersion binds, as it does a large adsorbed molecule, far too high. The methods' agreement is therefore also counted without it. A value “on a cluster” is a hybrid's on the slab, corrected to the named method on a cluster that is cut from it, and so isn't independent of that hybrid's."], "members": [{"member": "0, (*O)₂Si(OH)₂, bond to *O (a back bond)", "note": "Its own record lists a doubt.", "r²SCAN+rVV10": 1.55, "CCSD(T) on a cluster": 1.74, "HSE06-D3(BJ)": 1.71, "rev-vdW-DF2": 1.43, "RPBE": 2.07, "ωB97M-V": 1.63}, {"member": "1, (*O)Si(OH)₃, bond to *O (a back bond)", "note": "Its own record lists a doubt.", "r²SCAN+rVV10": 0.6, "CCSD(T) on a cluster": 0.85, "HSE06-D3(BJ)": 0.71, "rev-vdW-DF2": 0.57, "RPBE": 1.06, "ωB97M-V": 0.76}], "agreement": {"margin": 0.03, "all methods but CCSD(T) on a cluster and RPBE": {"on_each_member's_sign": {"agree": 2, "disagree": 0}, "on_each_pair's_order": {"agree": 1, "disagree": 0}}, "all methods": {"on_each_member's_sign": {"agree": 2, "disagree": 0}, "on_each_pair's_order": {"agree": 1, "disagree": 0}}, "HSE06-D3(BJ) against r²SCAN+rVV10": {"on_each_member's_sign": {"agree": 2, "disagree": 0}, "on_each_pair's_order": {"agree": 1, "disagree": 0}, "mean_difference": 0.135, "mean_absolute_difference_as_percent_of_the_mean_size": 12.6, "mean_absolute_difference_in_changes_between_members_as_percent_of_their_mean_size": 5.3}, "rev-vdW-DF2 against r²SCAN+rVV10": {"on_each_member's_sign": {"agree": 2, "disagree": 0}, "on_each_pair's_order": {"agree": 1, "disagree": 0}, "mean_difference": -0.075, "mean_absolute_difference_as_percent_of_the_mean_size": 7.0, "mean_absolute_difference_in_changes_between_members_as_percent_of_their_mean_size": 9.5}, "ωB97M-V against r²SCAN+rVV10": {"on_each_member's_sign": {"agree": 2, "disagree": 0}, "on_each_pair's_order": {"agree": 1, "disagree": 0}, "mean_difference": 0.12, "mean_absolute_difference_as_percent_of_the_mean_size": 11.2, "mean_absolute_difference_in_changes_between_members_as_percent_of_their_mean_size": 8.4}, "CCSD(T) on a cluster against r²SCAN+rVV10": {"on_each_member's_sign": {"agree": 2, "disagree": 0}, "on_each_pair's_order": {"agree": 1, "disagree": 0}, "mean_difference": 0.22, "mean_absolute_difference_as_percent_of_the_mean_size": 20.5, "mean_absolute_difference_in_changes_between_members_as_percent_of_their_mean_size": 6.3}, "RPBE against r²SCAN+rVV10": {"on_each_member's_sign": {"agree": 2, "disagree": 0}, "on_each_pair's_order": {"agree": 1, "disagree": 0}, "mean_difference": 0.49, "mean_absolute_difference_as_percent_of_the_mean_size": 45.6, "mean_absolute_difference_in_changes_between_members_as_percent_of_their_mean_size": 6.3}}}, {"quantity": "the adsorption energy, in eV", "methods_and_checks": ["Plane-wave PAW DFT on slabs in the DFT code, with no zero-point terms. A learned potential proposed the structures, r²SCAN+rVV10 converged them, and any other method is a single point on those. Where 17 saddles from the same search were set against experiments, mostly for small molecules on silicon and metals, r²SCAN+rVV10's energy from the gas was off by 0.38 eV on average (70% of their mean size), and too low in 16. Against seven measured activation energies of eliminations from silanes, halodisilanes and germanes in the gas, r²SCAN+rVV10 with zero-point terms was off by 0.18 eV on average (8%), and missed our mark on the changes between like reactions (0.28 eV off, or about 100% of their mean size). On those molecules ωB97M-V (7%) and CCSD(T) (5%) met our marks. The highest step of one atom's removal didn't predict the measured activation energies of eight whole etches of Si and SiO₂, and missed our mark. Three of those, all by halogens or their atoms, had a stage for which no path to a stable product was found, and the other five were off by 0.8 eV on average (about 80%). RPBE has no dispersion term, so can put a state that dispersion binds, as it does a large adsorbed molecule, far too high. The methods' agreement is therefore also counted without it. A value “on a cluster” is a hybrid's on the slab, corrected to the named method on a cluster that is cut from it, and so isn't independent of that hybrid's."], "members": [{"member": "0, (*O)₂Si(OH)₂, bond to *O (a back bond)", "note": "Its own record lists a doubt.", "r²SCAN+rVV10": -0.7, "CCSD(T) on a cluster": -0.62, "HSE06-D3(BJ)": -0.65, "rev-vdW-DF2": -0.64, "RPBE": -0.35, "ωB97M-V": -0.63}, {"member": "1, (*O)Si(OH)₃, bond to *O (a back bond)", "note": "Its own record lists a doubt.", "r²SCAN+rVV10": -0.79, "CCSD(T) on a cluster": -0.7, "HSE06-D3(BJ)": -0.74, "rev-vdW-DF2": -0.74, "RPBE": -0.36, "ωB97M-V": -0.7}], "agreement": {"margin": 0.03, "all methods but CCSD(T) on a cluster and RPBE": {"on_each_member's_sign": {"agree": 2, "disagree": 0}, "on_each_pair's_order": {"agree": 1, "disagree": 0}}, "all methods": {"on_each_member's_sign": {"agree": 2, "disagree": 0}, "on_each_pair's_order": {"agree": 0, "disagree": 0, "too_close_to_tell": 1}}, "HSE06-D3(BJ) against r²SCAN+rVV10": {"on_each_member's_sign": {"agree": 2, "disagree": 0}, "on_each_pair's_order": {"agree": 1, "disagree": 0}, "mean_difference": 0.05, "mean_absolute_difference_as_percent_of_the_mean_size": 6.7, "mean_absolute_difference_in_changes_between_members_as_percent_of_their_mean_size": 0.0}, "rev-vdW-DF2 against r²SCAN+rVV10": {"on_each_member's_sign": {"agree": 2, "disagree": 0}, "on_each_pair's_order": {"agree": 1, "disagree": 0}, "mean_difference": 0.055, "mean_absolute_difference_as_percent_of_the_mean_size": 7.4, "mean_absolute_difference_in_changes_between_members_as_percent_of_their_mean_size": 11.1}, "ωB97M-V against r²SCAN+rVV10": {"on_each_member's_sign": {"agree": 2, "disagree": 0}, "on_each_pair's_order": {"agree": 1, "disagree": 0}, "mean_difference": 0.08, "mean_absolute_difference_as_percent_of_the_mean_size": 10.7, "mean_absolute_difference_in_changes_between_members_as_percent_of_their_mean_size": 22.2}, "CCSD(T) on a cluster against r²SCAN+rVV10": {"on_each_member's_sign": {"agree": 2, "disagree": 0}, "on_each_pair's_order": {"agree": 1, "disagree": 0}, "mean_difference": 0.085, "mean_absolute_difference_as_percent_of_the_mean_size": 11.4, "mean_absolute_difference_in_changes_between_members_as_percent_of_their_mean_size": 11.1}, "RPBE against r²SCAN+rVV10": {"on_each_member's_sign": {"agree": 2, "disagree": 0}, "on_each_pair's_order": {"agree": 0, "disagree": 0, "too_close_to_tell": 1}, "mean_difference": 0.39, "mean_absolute_difference_as_percent_of_the_mean_size": 52.3, "mean_absolute_difference_in_changes_between_members_as_percent_of_their_mean_size": 88.9}}}, {"quantity": "the reaction energy, in eV", "methods_and_checks": ["Plane-wave PAW DFT on slabs in the DFT code, with no zero-point terms. A learned potential proposed the structures, r²SCAN+rVV10 converged them, and any other method is a single point on those. Where 17 saddles from the same search were set against experiments, mostly for small molecules on silicon and metals, r²SCAN+rVV10's energy from the gas was off by 0.38 eV on average (70% of their mean size), and too low in 16. Against seven measured activation energies of eliminations from silanes, halodisilanes and germanes in the gas, r²SCAN+rVV10 with zero-point terms was off by 0.18 eV on average (8%), and missed our mark on the changes between like reactions (0.28 eV off, or about 100% of their mean size). On those molecules ωB97M-V (7%) and CCSD(T) (5%) met our marks. The highest step of one atom's removal didn't predict the measured activation energies of eight whole etches of Si and SiO₂, and missed our mark. Three of those, all by halogens or their atoms, had a stage for which no path to a stable product was found, and the other five were off by 0.8 eV on average (about 80%). RPBE has no dispersion term, so can put a state that dispersion binds, as it does a large adsorbed molecule, far too high. The methods' agreement is therefore also counted without it. A value “on a cluster” is a hybrid's on the slab, corrected to the named method on a cluster that is cut from it, and so isn't independent of that hybrid's."], "members": [{"member": "0, (*O)₂Si(OH)₂, bond to *O (a back bond)", "note": "Its own record lists a doubt. It's to the lowest product found, which is at another bond or site than the path. The path's own is -0.21 eV in r²SCAN+rVV10.", "r²SCAN+rVV10": -0.47, "CCSD(T) on a cluster": -0.41, "HSE06-D3(BJ)": -0.42, "rev-vdW-DF2": -0.49, "RPBE": -0.4, "ωB97M-V": -0.44}, {"member": "1, (*O)Si(OH)₃, bond to *O (a back bond)", "note": "Its own record lists a doubt. It's to the lowest product found. The path's own is +0.84 eV in r²SCAN+rVV10.", "r²SCAN+rVV10": 0.75, "CCSD(T) on a cluster": 0.72, "HSE06-D3(BJ)": 0.77, "rev-vdW-DF2": 0.61, "RPBE": -0.26, "ωB97M-V": 0.71}], "agreement": {"margin": 0.03, "all methods but CCSD(T) on a cluster and RPBE": {"on_each_member's_sign": {"agree": 2, "disagree": 0}, "on_each_pair's_order": {"agree": 1, "disagree": 0}}, "all methods": {"on_each_member's_sign": {"agree": 1, "disagree": 1}, "on_each_pair's_order": {"agree": 1, "disagree": 0}}, "HSE06-D3(BJ) against r²SCAN+rVV10": {"on_each_member's_sign": {"agree": 2, "disagree": 0}, "on_each_pair's_order": {"agree": 1, "disagree": 0}, "mean_difference": 0.035, "mean_absolute_difference_as_percent_of_the_mean_size": 5.7, "mean_absolute_difference_in_changes_between_members_as_percent_of_their_mean_size": 2.5}, "rev-vdW-DF2 against r²SCAN+rVV10": {"on_each_member's_sign": {"agree": 2, "disagree": 0}, "on_each_pair's_order": {"agree": 1, "disagree": 0}, "mean_difference": -0.08, "mean_absolute_difference_as_percent_of_the_mean_size": 13.1, "mean_absolute_difference_in_changes_between_members_as_percent_of_their_mean_size": 9.8}, "ωB97M-V against r²SCAN+rVV10": {"on_each_member's_sign": {"agree": 2, "disagree": 0}, "on_each_pair's_order": {"agree": 1, "disagree": 0}, "mean_difference": -0.005, "mean_absolute_difference_as_percent_of_the_mean_size": 5.7, "mean_absolute_difference_in_changes_between_members_as_percent_of_their_mean_size": 5.7}, "CCSD(T) on a cluster against r²SCAN+rVV10": {"on_each_member's_sign": {"agree": 2, "disagree": 0}, "on_each_pair's_order": {"agree": 1, "disagree": 0}, "mean_difference": 0.015, "mean_absolute_difference_as_percent_of_the_mean_size": 7.4, "mean_absolute_difference_in_changes_between_members_as_percent_of_their_mean_size": 7.4}, "RPBE against r²SCAN+rVV10": {"on_each_member's_sign": {"agree": 1, "disagree": 1}, "on_each_pair's_order": {"agree": 1, "disagree": 0}, "mean_difference": -0.47, "mean_absolute_difference_as_percent_of_the_mean_size": 88.5, "mean_absolute_difference_in_changes_between_members_as_percent_of_their_mean_size": 88.5}}}]}